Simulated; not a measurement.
{"material": "amorphous SiO₂/largely crystalline HfO₂ with an oxide layer of 50% Pb and 50% Sr", "family": "dipole layers between amorphous silica and largely crystalline hafnia", "design": {"dopant": "Sr", "codopant": "Pb", "share": 50}, "added_cations_1e14_per_cm2": {"Pb": 3.63, "Sr": 3.63}, "method": "Learned potentials made this structure. NEP89 quenched the two films, and PET-MAD relaxed them, and then, with every mass set to 25 u, melted the middle of the stack at 5000 K, held it at 3200 K for 4.5 ps, cooled it to 1400 K in 9 ps and then to 100 K, and relaxed it. r²SCAN at 500 eV (PAW, Γ point, dipole correction) then relaxed it for up to 12 steps, towards 0.12 eV/Å. Atoms tagged 0 stayed where the potentials put them, and those tagged 2 moved as one body. The undoped stacks' and crystalline oxides' values were calculated beforehand in the DFT code, with the same PAW files. A threshold shift is the vacuum step of a blank, which is the same stack with a layer of HfO₂, less this stack's.", "check_against_measurements": "This method missed its check: for six elements, differences between mean shifts were 0.32 V off, where 0.25 was allowed and predicting no change gives 0.44. That supports a large change's direction, and not its size. The other quantities are unchecked. No measured shift was compared for Pb. Measured with Sr alone, in other stacks: the most negative of five caps of unknown dose (Kirsch et al., Applied Physics Letters, 2008), whose shifts were 0.25 to 0.6 V in size (Sivasubramani et al., VLSI Symposium 2007).", "limits": "There is no silicon channel, gate metal or fixed charge, and the layer was put at the interface by hand. The potentials have no explicit long-range electrostatics. PET-MAD's energies favour large dipoles more than r²SCAN's do, so it probably exaggerates differences between layers. The slab's free faces can set its gap. The melt's height is fixed by an assumed volume for each oxide, which the added thickness mostly repeats.", "note": "This is one small glass. Its step scatters from glass to glass by 0.6 to 1.2 V, depending on the layer, so only the mean of many is a prediction. A state's shares are as the DFT code divides it among the atoms, and another division would give other shares.", "zero_of_the_shifts": "The blank only adds HfO₂ to HfO₂, which should shift nothing, yet its vacuum step lies 0.26 ± 0.05 V from that of the stack with no layer, for an unknown cause. So the zero of these shifts is unsure by about that much, and those from the blank were mostly more negative than the measured ones.", "threshold_shift_of_all_cells_V": {"mean": -1.064, "standard_error": 0.081, "cells": 126, "mean_from_the_stack_with_no_layer": -0.791}, "r2SCAN": {"vacuum_step_hafnia_less_silica_eV": -0.051, "slab_gap_eV": 3.545, "highest_filled_state_shares": {"Si": 0.0, "O": 0.77, "Hf": 0.05, "Sr": 0.0, "Pb": 0.17}, "lowest_empty_state_shares": {"Si": 0.01, "O": 0.38, "Hf": 0.03, "Sr": 0.1, "Pb": 0.48}, "threshold_shift_V": -1.197, "largest_force_left_eV_per_angstrom": 0.094, "dopants": {"Pb": {"effective_coordination_number": 3.64, "oxygen_bond_angstrom": 2.353, "share_of_its_oxygens_on_Si": 0.36, "share_of_its_oxygens_on_Hf": 0.64}, "Sr": {"effective_coordination_number": 5.49, "oxygen_bond_angstrom": 2.51, "share_of_its_oxygens_on_Si": 0.5, "share_of_its_oxygens_on_Hf": 0.59}}, "Si_O_Si_bridges": 43, "oxygens_on_one_Si": 10, "O_O_bonds": 0}, "structure_from_the_learned_potentials": {"cell_angstrom": [10.5, 10.5, 29.0], "elements": "Si O O O O O O Si O Si O O Si O Si Si O O O O O O O Si O Si Si Si O Si O O Si O Si O O O Si Si O O O O O O Si Si O O O O O O Si Si O O O O O Si Si O O O O Si O Si O Si Hf O O Hf O O Hf Hf Hf O O Hf O O Hf O O O O O O Hf Hf O O Hf O O O O O O O O Hf O O Hf O O Hf Hf O O Hf O O O O O O Hf O Hf O O O Hf O O O Hf Hf Hf Hf O O O O O Hf Hf O Sr Sr O O Sr Pb Pb O Sr O Pb Pb O O O", "tags": "1110101010101110100110010101011000111110100101100001110011010011010000012111122211122211212122121112111211122212212212112221211112122121212122221111111111111111", "positions_angstrom": [[7.227, 4.241, 11.774], [2.541, 7.728, 11.509], [1.138, 6.555, 16.337], [4.388, 4.452, 5.941], [4.045, 6.674, 9.801], [7.135, 4.186, 5.874], [1.922, 1.454, 11.968], [8.097, 5.47, 6.25], [7.098, 2.567, 11.991], [2.338, 1.19, 5.686], [6.339, 1.36, 9.693], [5.652, 2.505, 7.318], [5.472, 7.379, 9.498], [6.886, 6.604, 9.735], [0.856, 7.126, 14.856], [0.326, 8.301, 8.31], [8.068, 8.84, 11.379], [5.387, 7.601, 7.919], [7.51, 8.94, 6.852], [6.372, 0.128, 12.093], [5.475, 9.851, 14.985], [2.685, 3.723, 7.653], [7.8, 0.941, 7.443], [1.427, 4.302, 10.452], [9.202, 10.196, 5.297], [6.076, 1.512, 11.274], [0.176, 9.542, 5.628], [9.926, 5.55, 12.503], [9.549, 5.746, 5.549], [3.074, 2.187, 11.153], [0.31, 4.437, 11.657], [5.148, 8.707, 5.657], [6.307, 1.23, 8.09], [0.181, 9.492, 7.242], [2.481, 7.171, 10.018], [5.878, 4.922, 12.158], [9.726, 8.375, 9.476], [9.844, 6.918, 11.66], [7.327, 5.23, 8.98], [5.132, 10.328, 5.913], [8.496, 4.79, 12.672], [1.743, 5.409, 5.713], [5.978, 4.854, 8.155], [2.822, 3.824, 11.173], [0.517, 6.892, 7.52], [3.24, 1.748, 9.55], [6.074, 8.393, 14.844], [0.481, 6.482, 5.946], [0.49, 7.967, 5.16], [2.345, 2.781, 5.228], [3.814, 0.568, 5.368], [5.564, 8.614, 10.577], [1.818, 8.307, 9.055], [1.629, 5.78, 9.848], [2.765, 4.144, 6.083], [6.256, 7.944, 6.588], [7.734, 4.25, 10.19], [6.183, 8.157, 13.13], [8.501, 5.274, 7.825], [4.581, 1.915, 11.731], [6.557, 0.323, 5.25], [7.849, 10.387, 6.181], [6.555, 9.022, 11.809], [0.012, 9.55, 11.84], [1.267, 0.123, 5.056], [1.071, 3.076, 9.393], [5.297, 0.058, 7.539], [2.272, 2.344, 8.399], [1.971, 1.234, 7.269], [5.749, 4.013, 6.764], [7.004, 6.656, 5.97], [9.604, 8.436, 11.116], [10.005, 2.141, 23.509], [8.1, 9.229, 18.246], [5.081, 3.928, 20.018], [1.277, 7.289, 18.499], [2.679, 2.547, 18.183], [3.607, 3.89, 23.936], [2.164, 7.388, 22.414], [4.755, 5.638, 23.502], [1.235, 3.988, 18.481], [5.535, 2.001, 18.5], [2.74, 8.735, 18.226], [10.003, 5.64, 23.517], [6.005, 5.639, 21.917], [6.047, 0.388, 23.883], [9.289, 2.035, 20.139], [2.515, 3.909, 20.308], [8.855, 7.391, 23.944], [10.248, 0.496, 16.333], [8.858, 0.397, 23.944], [3.099, 0.425, 20.246], [8.856, 3.889, 23.939], [4.753, 9.136, 23.507], [9.273, 9.067, 19.886], [0.754, 9.134, 21.932], [7.406, 3.499, 16.473], [6.684, 3.85, 18.472], [10.497, 5.656, 18.393], [0.798, 3.892, 23.882], [7.637, 0.506, 16.475], [10.31, 8.365, 15.008], [7.811, 3.893, 20.31], [3.282, 9.137, 22.12], [7.908, 5.542, 18.328], [2.466, 7.309, 20.307], [3.862, 8.983, 19.854], [8.534, 2.141, 22.12], [0.798, 0.39, 23.882], [7.42, 7.39, 22.41], [7.765, 0.378, 20.307], [3.606, 7.388, 23.934], [10.005, 9.14, 23.519], [3.986, 5.599, 19.879], [8.533, 9.142, 22.133], [3.279, 5.639, 22.118], [9.038, 2.141, 16.32], [0.761, 2.139, 21.926], [10.346, 3.678, 19.872], [10.337, 0.392, 19.691], [0.753, 5.643, 21.93], [3.285, 2.137, 22.125], [6.047, 3.895, 23.882], [3.852, 2.309, 19.77], [3.607, 0.386, 23.938], [6.858, 0.45, 18.416], [7.532, 8.208, 15.615], [2.637, 5.595, 18.285], [10.459, 8.752, 17.887], [7.421, 0.391, 22.416], [4.967, 7.289, 19.888], [8.532, 5.642, 22.129], [6.046, 7.385, 23.878], [9.109, 5.694, 19.924], [7.418, 3.892, 22.41], [9.145, 9.353, 16.397], [4.753, 2.138, 23.514], [10.373, 7.429, 20.039], [6.007, 2.145, 21.932], [7.918, 7.405, 20.315], [0.797, 7.391, 23.892], [6.008, 9.134, 21.925], [2.169, 3.888, 22.409], [2.17, 0.387, 22.411], [5.364, 9.703, 18.727], [6.408, 7.475, 18.03], [4.222, 6.437, 12.805], [5.224, 5.271, 17.934], [8.295, 2.127, 18.425], [6.405, 1.438, 14.56], [9.993, 1.61, 12.335], [1.518, 0.276, 17.886], [2.213, 7.377, 14.068], [9.187, 5.417, 16.265], [8.946, 2.017, 14.333], [3.844, 5.455, 16.229], [2.051, 9.42, 12.871], [0.052, 3.353, 16.926], [5.171, 7.106, 15.304], [10.476, 5.885, 14.013]]}, "structure_after_r2SCAN": {"cell_angstrom": [10.5, 10.5, 29.0], "elements": "Si O O O O O O Si O Si O O Si O Si Si O O O O O O O Si O Si Si Si O Si O O Si O Si O O O Si Si O O O O O O Si Si O O O O O O Si Si O O O O O Si Si O O O O Si O Si O Si Hf O O Hf O O Hf Hf Hf O O Hf O O Hf O O O O O O Hf Hf O O Hf O O O O O O O O Hf O O Hf O O Hf Hf O O Hf O O O O O O Hf O Hf O O O Hf O O O Hf Hf Hf Hf O O O O O Hf Hf O Sr Sr O O Sr Pb Pb O Sr O Pb Pb O O O", "tags": "1110101010101110100110010101011000111110100101100001110011010011010000012111122211122211212122121112111211122212212212112221211112122121212122221111111111111111", "positions_angstrom": [[7.18, 4.04, 11.686], [2.648, 7.827, 11.453], [1.263, 5.876, 16.008], [4.388, 4.452, 5.941], [4.05, 6.617, 9.773], [7.135, 4.186, 5.874], [1.906, 1.235, 11.907], [8.097, 5.47, 6.25], [7.093, 2.393, 11.946], [2.338, 1.19, 5.686], [6.304, 1.272, 9.693], [5.652, 2.505, 7.318], [5.478, 7.32, 9.477], [6.889, 6.542, 9.75], [0.949, 6.55, 14.594], [0.326, 8.301, 8.31], [8.06, 8.762, 11.404], [5.387, 7.601, 7.919], [7.51, 8.94, 6.852], [6.287, -0.02, 12.095], [5.408, 9.342, 14.978], [2.685, 3.723, 7.653], [7.8, 0.941, 7.443], [1.382, 4.231, 10.385], [9.202, 10.196, 5.297], [6.021, 1.376, 11.28], [0.176, 9.542, 5.628], [9.832, 5.306, 12.32], [9.549, 5.746, 5.549], [3.026, 2.06, 11.15], [0.091, 4.244, 11.356], [5.148, 8.707, 5.657], [6.307, 1.23, 8.09], [0.181, 9.492, 7.242], [2.503, 7.176, 10.016], [5.792, 4.681, 11.945], [9.715, 8.321, 9.469], [9.766, 6.751, 11.608], [7.336, 5.179, 8.985], [5.132, 10.328, 5.913], [8.391, 4.631, 12.628], [1.743, 5.409, 5.713], [5.978, 4.854, 8.155], [2.699, 3.692, 11.21], [0.517, 6.892, 7.52], [3.238, 1.732, 9.532], [6.027, 7.912, 14.676], [0.481, 6.482, 5.946], [0.49, 7.967, 5.16], [2.345, 2.781, 5.228], [3.814, 0.568, 5.368], [5.588, 8.617, 10.445], [1.819, 8.285, 9.032], [1.659, 5.758, 9.929], [2.765, 4.144, 6.083], [6.256, 7.944, 6.588], [7.745, 4.122, 10.122], [6.079, 7.892, 12.945], [8.501, 5.274, 7.825], [4.533, 1.802, 11.735], [6.557, 0.323, 5.25], [7.849, 10.387, 6.181], [6.513, 8.888, 11.751], [0.024, 9.35, 11.837], [1.267, 0.123, 5.056], [1.047, 3.034, 9.3], [5.297, 0.058, 7.539], [2.272, 2.344, 8.399], [1.971, 1.234, 7.269], [5.749, 4.013, 6.764], [7.004, 6.656, 5.97], [9.568, 8.287, 11.112], [10.124, 1.281, 23.082], [8.201, 8.425, 17.881], [5.214, 3.082, 19.588], [1.396, 6.483, 18.114], [2.826, 1.712, 17.735], [3.726, 3.03, 23.508], [2.284, 6.529, 21.987], [4.874, 4.778, 23.075], [1.394, 3.167, 18.084], [5.656, 1.181, 18.04], [2.893, 7.886, 17.819], [10.122, 4.78, 23.09], [6.124, 4.779, 21.49], [6.166, -0.472, 23.456], [9.43, 1.194, 19.74], [2.652, 3.057, 19.878], [8.974, 6.532, 23.517], [10.385, -0.269, 15.954], [8.978, -0.463, 23.516], [3.199, -0.415, 19.808], [8.975, 3.029, 23.512], [4.873, 8.276, 23.08], [9.415, 8.229, 19.503], [0.874, 8.274, 21.505], [7.492, 2.684, 16.074], [6.823, 3.027, 18.075], [10.651, 4.823, 17.999], [0.917, 3.032, 23.455], [7.786, -0.24, 16.096], [10.341, 7.718, 14.672], [7.94, 3.055, 19.897], [3.402, 8.277, 21.693], [8.065, 4.697, 17.908], [2.592, 6.447, 19.896], [3.988, 8.141, 19.46], [8.653, 1.282, 21.693], [0.918, -0.469, 23.455], [7.539, 6.531, 21.983], [7.888, -0.44, 19.899], [3.726, 6.529, 23.507], [10.125, 8.28, 23.092], [4.121, 4.758, 19.489], [8.652, 8.283, 21.706], [3.398, 4.779, 21.691], [9.214, 1.362, 15.948], [0.88, 1.28, 21.499], [10.489, 2.826, 19.449], [10.467, -0.443, 19.285], [0.872, 4.784, 21.503], [3.404, 1.278, 21.698], [6.167, 3.036, 23.455], [3.981, 1.462, 19.326], [3.726, -0.473, 23.511], [6.977, -0.367, 18.037], [7.527, 7.613, 15.284], [2.78, 4.775, 17.86], [10.568, 7.955, 17.53], [7.54, -0.468, 21.988], [5.09, 6.444, 19.49], [8.651, 4.782, 21.702], [6.166, 6.525, 23.451], [9.25, 4.851, 19.521], [7.537, 3.032, 21.983], [9.201, 8.635, 16.067], [4.873, 1.279, 23.087], [10.494, 6.583, 19.663], [6.127, 1.285, 21.505], [8.035, 6.55, 19.887], [0.916, 6.531, 23.465], [6.127, 8.275, 21.498], [2.288, 3.028, 21.982], [2.289, -0.472, 21.984], [5.5, 8.89, 18.39], [6.562, 6.646, 17.679], [4.164, 6.162, 12.619], [5.366, 4.455, 17.505], [8.427, 1.33, 18.025], [6.321, 0.974, 14.578], [9.971, 1.236, 11.957], [1.696, -0.569, 17.464], [2.266, 6.993, 13.849], [9.362, 4.596, 15.878], [9.098, 1.433, 13.975], [3.966, 4.758, 15.851], [1.971, 9.2, 13.067], [0.215, 2.578, 16.514], [5.144, 6.585, 15.043], [10.624, 5.346, 13.732]]}, "run_times": ["melt and quench of 2 cells with the learned potential PET-MAD, 64 runs (160 atoms): 3,573 to 6,079 s each on 4 vCPUs (AMD EPYC, Intel Xeon).", "r²SCAN relaxation, 128 runs (160 atoms): 104 to 586 s each on 16 vCPUs (AMD EPYC, Intel Xeon).", "HSE06 single point, 4 runs (160 atoms): 405 to 635 s each on 16 vCPUs (AMD EPYC)."]}